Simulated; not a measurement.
{"formula": "MnSnF6", "space_group": "R-3", "property": "magnetic ordering temperature, exchange couplings and magnons", "method": {"name": "r²SCAN+U (U = 1.7 eV on Mn) fit to collinear orders' energies, with a classical Monte Carlo", "program": "The DFT code and UppASD 6.0.2", "known_error": "On oxides and fluorides with a U it was mostly too low, and came within a quarter of the measured ordering temperature for 7 of 9 in our first test but only 1 of 11 in a second, where it gave 0.1 to 2 times the measured one, and it was far too high for a ferromagnetic iodide."}, "notes": ["These values belong to the calculated collinear order, which may well not be the real one, and another order would have others.", "The couplings are from the energies of collinear orders, with the relaxed crystal held. 18 runs were made, in cells of up to 32 atoms. The k-meshes have 24 to 49 points.", "The model leaves out anisotropy, which can hold a collinear order against a small gain.", "The Curie–Weiss temperature is much rougher than an ordering temperature, and can have the wrong sign where couplings compete.", "A coupling's neighbours are the number of such pairs that an atom of its first site has, on average.", "With the same couplings, quantum spins S would have mean-field and Curie–Weiss temperatures (S + 1)/S times as large as these classical ones.", "With a U the couplings and magnons may still be too strong. Classical spins order too low, which can hide that in the temperature.", "The values leave out spin–orbit coupling.", "The remaining notes are on the crystal's structure and ground state.", "In our tests on five chlorides and bromides, the gap in r²SCAN with a U was up to 1.5 eV too narrow. We have tested no fluoride, whose gap may be several eV too narrow.", "r²SCAN+U can choose the wrong magnetic order, or give one to a crystal that really has none."], "caution": "Some of these results are doubtful; see the notes after them.", "structure": {"cell": {"a": 5.286, "c": 14.329}, "sites": [["Mn", "3a", 0, 0, 0], ["Sn", "3b", 0, 0, 0.5], ["F", "18f", 0.012, 0.3836, 0.2467]], "relaxed_in": "r²SCAN+U (U = 1.7 eV on Mn)", "starting_structure": "a calculated one from the Materials Project"}, "values": {"neel_temperature_K": null, "mean_field_temperature_K": null, "curie_weiss_temperature_K": -16, "model_keeps_the_order": false, "magnon_bandwidth_meV": null, "mean_spins_with_what_they_induce_μB": {"Mn": 5.0}, "chief_couplings": [{"pair": "Mn–Mn", "distance_Å": 5.29, "neighbours": 6, "spins": "67% opposed", "J_meV": -0.27}, {"pair": "Mn–Mn", "distance_Å": 5.67, "neighbours": 6, "spins": "67% opposed", "J_meV": -0.43}, {"pair": "Mn–Mn", "distance_Å": 7.75, "neighbours": 6, "spins": "parallel", "J_meV": 0.01}, {"pair": "Mn–Mn", "distance_Å": 9.16, "neighbours": 6, "spins": "67% opposed", "J_meV": 0.0}]}, "ground_state": {"method": "r²SCAN+U", "program": "dft", "energy_above_hull_meV_per_atom": 0, "magnetic_order": "antiferromagnetic"}, "notes_on_the_results": {"notes": ["They are fitted to E = −Σ J e·e over pairs of unit vectors, so a positive J favours parallel spins. There are 6 couplings, out to 9.4 Å, which take in those of longer bonds. Of the couplings, 2 are too small to tell from none, and taken as none. The fit misses the energies by 0.00 meV per spin, where those energies span 2.8 meV per spin.", "All of one atom's couplings add up to: Mn +1.44 meV. In such a sum each counts as positive where it favours this order. In the model, parallel spins lie 2.8 meV per spin above this order, with the structure held.", "Cooled in UppASD, the model ends in a spiral or canted state, 0.03 meV per spin below this order. That gain is 4.4% of the cooled state's energy. In that state the Mn–Mn pairs at 5.29 Å that are opposed in this order have a mean cosine of −0.66, and the Mn–Mn pairs at 5.67 Å that are parallel in this order have a mean cosine of +0.22.", "In a classical Monte Carlo (UppASD) the cooled state orders at 1.9 K, against 5.8 K in mean field. Since that state isn't the collinear order that was calculated, neither of its temperatures is given as a value."]}, "run_times": {"this_property": ["r²SCAN+U single point, 16 runs (spin-polarised): from 6 s (16 atoms, 48 k-points) to 71 s (32 atoms, 24 k-points) on 16 vCPUs, summing to 9.3 min.", "r²SCAN+U single point, 2 runs (16 atoms, 49 k-points, spin-polarised): 28 to 29 s each on 4 vCPUs (Intel Xeon).", "UppASD, classical Heisenberg Monte Carlo temperature scan with the model's ground state (2 spins and 24 couplings per cell, supercells of some thousands of spins): 28 s on 16 vCPUs (AMD EPYC).", "Together these used 2.7 vCPU-hours."]}}